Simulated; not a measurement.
{"formula": "MnNiPtZn", "space_group": "I-4m2", "property": "magnetocrystalline anisotropy and orbital moments", "method": {"name": "r²SCAN with spin–orbit coupling, in the projected form, by second variation, summed by tetrahedra", "program": "dft", "known_error": "On 20 ferromagnetic metals in our tests, given their measured structures and orders, it had the measured easy direction for 16 and the anisotropy constant within a factor of two for 10, but another order can reverse its sign. r²SCAN has no unique form for spins that can tilt. On 60 random magnets with small cells, in the DFT code but with smearing, older PAW data and coarser k-meshes, the spin–orbit part in its multicollinear form, which we trust less, differed from the projected form's by a median of 21%, and had the other sign for 6. In the projected form, second variation came within 10% of self-consistent runs for 56 of the 58 of those that had both."}, "notes": ["With so heavy an element, second variation can be a third off a self-consistent result.", "The anisotropy is for 0 K, and includes the dipolar energy. We haven't tested the orbital moments against measurements.", "The remaining notes are on the crystal's structure and ground state.", "r²SCAN can give a metal moments that are too large, or that the real one lacks, and can choose the wrong order."], "values": {"anisotropy_constant_MJ_per_m3": 3.49, "anisotropy_energy_meV_per_magnetic_atom": 1.2, "easy_axis": "c", "direction_is_clear_of_the_k_point_error": true, "orbital_moments_μB": {"spins along c": {"Mn": 0.028}, "spins along a": {"Mn": 0.027}}}, "structure": {"cell": {"a": 3.882, "c": 7.014}, "sites": [["Mn", "2a", 0, 0, 0], ["Ni", "2c", 0, 0.5, 0.25], ["Pt", "2d", 0, 0.5, 0.75], ["Zn", "2b", 0, 0, 0.5]], "relaxed_in": "r²SCAN", "starting_structure": "a calculated one from the Open Quantum Materials Database"}, "ground_state": {"method": "r²SCAN", "program": "dft", "energy_above_hull_meV_per_atom": 18, "magnetic_order": "antiferromagnetic"}, "notes_on_the_results": {"notes": ["In the calculated order, spins are parallel out to 3.88 Å, and opposed in all of the Mn–Mn pairs at 4.45 Å and in none at 5.49 Å. The real crystal's pattern can be another.", "Spin–orbit coupling is added to the collinear state by second variation. In r²SCAN the spin moments within atomic spheres are Mn ±3.86 μB.", "The easy axis is c. Spins at right angles to it, along a, cost 1.15 meV per magnetic atom more, so K = 3.49 MJ/m³, to within about 0.15 from the k-points and how they are summed.", "In meV per magnetic atom, the energy along a less that along c is made of +1.22 from spin–orbit coupling in second variation with smearing, +0.01 from removing the smearing and −0.08 from the dipolar fields between the atoms (without a sample's shape). Half the change in each element's spin–orbit energy is Mn −0.28, Ni +0.07, Pt +1.45, Zn −0.02. That splits what two elements cause together equally between them, and would add up to the first part if second order were exact.", "Orbital moments are means over a site's atoms, projected on orthogonalised (Löwdin) atomic orbitals, in second variation, and positive where parallel to the atom's spin.", "The dipolar part is summed over the spin density of the run without spin–orbit coupling. It leaves out each atom's field on itself, taking an atom to be all the points that lie nearest to it.", "In its projected form, r²SCAN sees the spin density only along the direction that is being tested, so a tilt of the spins away from that direction has no exchange field.", "The finest k-mesh has 3,456 points. The directions' energies are summed on it by tetrahedra, which have no smearing but converge more slowly with the k-mesh. The density, the spin and orbital moments and the elements' shares have a Gaussian smearing of 0.1 eV. The PAW data and the cutoff, of 627 eV, are the defaults of the DFT code."]}, "run_times": {"this_property": ["r²SCAN single point (8 atoms, 432 k-points, spin-polarised): 1.7 min on 4 vCPUs (Intel Xeon).", "NumPy and SciPy, dipolar sum over the spin density: 10 s on 4 vCPUs (Intel Xeon).", "r²SCAN single point with force-theorem magnetic anisotropy, continued from the converged state (8 atoms, 432 k-points, 3,456-point k-mesh for the non-self-consistent bands, spin-polarised): 18 min on 4 vCPUs (Intel Xeon).", "Together these used 81 vCPU-minutes."]}}